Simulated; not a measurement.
{"step": "N(CH3)3* → CH3N(CH2)CH3* + H*", "face": "η₂-CuAl(001)", "about": "Part of a network of reactions for the thermal atomic layer deposition of CuAl on itself. The slab was cut from the crystal at rev-vdW-DF2's lattice (a = 12.064, b = 4.085, c = 6.914 Å), and is 11.3 Å thick, with its lowest 70% of atoms held and Al and Cu outermost. That cell is monoclinic, with β = 124.9°. In rev-vdW-DF2 it had the lowest surface energy of 43 endings of 6 low-index faces that aren't polar, each in its smallest cell, at chemical potentials midway between those of the film's equilibria with its two neighbouring solids. In rev-vdW-DF2's tests of this slab with Cl, CO and an adatom, a finer k-mesh than the energies' moved an energy of adsorption by up to 0.02 eV (1.6%), a wider cell (where the site was the same) by 0.01 eV (1.1%), and more held layers by 0.05 eV (3.6%), where the percentages are of those energies' mean size. The film is taken to be this form of the crystal, though it may grow in another, or be amorphous.", "method": "Plane-wave PAW DFT in our DFT code. rev-vdW-DF2 made the structures and vibrations, from starts that learned potentials proposed, and r²SCAN+rVV10, optB88-vdW and RPBE are single points on those structures. optB88-vdW is close kin to rev-vdW-DF2, so their agreement shows little, and RPBE has no dispersion, so it binds large fragments too weakly. A star marks what is adsorbed. Each fragment is alone in its cell on a clean face, where a film that grows is crowded and rough. Energies are electronic, with no zero-point energy unless they say so. The slab is Al60Cu55, with its lowest 80 atoms held, in a cell of 1.23 nm² by 27.5 Å, with a dipole correction. Its k-mesh is 2×2 shifted for structures and 3×3 shifted for energies, which are extrapolated from a Gaussian smearing of 0.2 eV. Each energy had a search for lower electronic states. rev-vdW-DF2's also tested for a magnet, and the other methods have spin only where it found one. Wavenumbers are with the slab held still, so by the reduced mass the stretch of a bond to one of its atoms is too low, by up to about half where that atom is much the lighter. Reactants and products are each at their lowest found, and apart, from runs that aren't among those timed here. Free molecules and solids were relaxed in rev-vdW-DF2 too, in cells and meshes of their own, and each method has one cutoff for them and the slab. Atoms count as bonded within 1.22 times the sum of their covalent radii plus 0.1 Å, and hollows of different stacking aren't told apart.", "search": "The learned potential PET-MAD began 18 scans and 40 guesses with the bonds half made, and refined the lowest, which it also tried at 24 other places. Another learned potential climbed from 32 copies of the lowest tops. DFT tried 2 of the lowest paths, and a lower one may exist. Moves between sites and conformers are taken to be faster than the step. One calculator jumped between all these structures, which is the likely cause of any warning on its trajectory's energy.", "known_errors": ["Against 15 barriers of small molecules on Ru, Rh, Ir and NiAl, derived from measurements (three are those of functionals that match molecular beams, one of them RPBE), the mean absolute error was 0.41 eV (46% of the mean size) in rev-vdW-DF2, 0.50 (55%) in r²SCAN+rVV10, 0.35 (39%) in optB88-vdW and 0.16 (18%) in RPBE. On average rev-vdW-DF2 put the 7 from the gas 0.56 eV (77%) too low, the 5 splittings on the surface 0.29 eV (31%) too low and the 3 recombinations 0.28 eV (22%) too high. In rev-vdW-DF2, 29 differences between them of over 0.2 eV (0.87 on average) were 58% off, and 86% had the right sign. So rev-vdW-DF2 missed our pass mark (0.2 eV and 25%, with differences under 50% off and 85% right in sign). RPBE met it. Trends between faces are barely tested. No measured case had a halogen, a precursor or a large ligand, or was on Mo or a silicide.", "A random 162 steps were searched again on PET-MAD alone, about three times as hard and from another seed. In rev-vdW-DF2 its top was over 0.1 eV lower (about 14% of a typical barrier) in 24, and that much higher in 11. Only 10 of the lower ones were converged saddles that lead to the products, and those were at most 0.5 eV lower.", "As a test of the program alone, VASP made r²SCAN+rVV10 single points on the same structures for 1099 steps of smaller fragments without spin. Its barriers differed from our DFT code's by a mean 0.004 eV (0.6% of their mean size), and by at most 0.03."], "outcome": "The top is a saddle that was converged on DFT's forces, with a negative curvature along its mode. DFT relaxations from its two sides gave the structures before and after it. Those could stop at 0.05 eV/Å, so either may be a shelf and no true minimum.", "top_above_the_reactants_eV": {"rev-vdW-DF2": 1.5, "r²SCAN+rVV10": 1.61, "optB88-vdW": 1.54, "RPBE": 1.66, "range": "0.16 eV, 10% of their mean size (0.11 eV without RPBE)"}, "top_above_the_free_molecule_eV": {"rev-vdW-DF2": 0.26, "r²SCAN+rVV10": 0.23, "optB88-vdW": 0.22, "RPBE": 1.24, "range": "1.02 eV, 209% of their mean size (0.04 eV without RPBE)", "signs": "agree"}, "reaction_energy_eV": {"rev-vdW-DF2": -0.05, "r²SCAN+rVV10": 0.05, "optB88-vdW": -0.16, "RPBE": 0.1, "range": "0.26 eV, of values near zero (0.21 eV without RPBE)", "signs": "differ"}, "rates": {"about": "By transition-state theory, at kT/h over the highest in free energy of the top and the two sides, with no tunnelling, diffusion or count of equivalent paths. Where two fragments meet, a constant is per site, and is to be multiplied by both coverages. The adsorbate's atoms vibrate harmonically on a rigid slab, with imaginary modes and those under 50 cm⁻¹ raised to that, which understates the entropy of what is loosely bound.", "°C": [200, 300, 400], "forward": {"rev-vdW-DF2_zero_point_change_to_the_top_eV": -0.2, "rev-vdW-DF2_prefactor_over_the_top_at_300_°C_per_s": "1.5e+12", "log10_rate_constant_per_s": {"rev-vdW-DF2": [-1.7, 0.8, 2.5], "r²SCAN+rVV10": [-2.8, -0.2, 1.7], "optB88-vdW": [-2.1, 0.5, 2.3], "RPBE": [-3.3, -0.6, 1.4], "range": [1.6, 1.4, 1.1], "range_without_RPBE": [1.1, 1.0, 0.8]}}, "backward": {"rev-vdW-DF2_zero_point_change_to_the_top_eV": -0.05, "rev-vdW-DF2_prefactor_over_the_top_at_300_°C_per_s": "8.5e+12", "log10_rate_constant_per_s": {"rev-vdW-DF2": [-3.1, -0.3, 1.7], "r²SCAN+rVV10": [-3.3, -0.4, 1.6], "optB88-vdW": [-4.7, -1.6, 0.6], "RPBE": [-3.2, -0.3, 1.7], "range": [1.6, 1.3, 1.1], "range_without_RPBE": [1.6, 1.3, 1.1]}}, "from_the_gas": {"about": "Of an ideal gas that is trapped at every collision, and then either leaves or takes this step, on 15 sites a nm².", "collisions_per_site_and_s_at_10_Pa": [11000.0, 9500.0, 8800.0], "log10_chance_per_collision": {"rev-vdW-DF2": [-6.4, -6.0, -5.7], "r²SCAN+rVV10": [-6.1, -5.7, -5.4], "optB88-vdW": [-6.0, -5.7, -5.4], "RPBE": [-16.9, -14.6, -13.0], "range": [10.9, 8.9, 7.6], "range_without_RPBE": [0.4, 0.3, 0.3]}}}, "in_rev-vdW-DF2": {"apart": {"N(CH3)3*": "N to 1 Al", "CH3N(CH2)CH3*": "C to 1 Al; N to 1 Al", "H*": "H to 1 Al"}, "along_the_path": {"before": {"eV_against_the_top_on_the_structures_mesh": -1.51, "parting_C1–H3_Å": 1.1, "bonded": "N to 1 Al"}, "top": {"eV_against_the_top_on_the_structures_mesh": 0.0, "parting_C1–H3_Å": 1.58, "bonded": "C to 1 Al; H to 1 Al; N to 1 Al"}, "after": {"eV_against_the_top_on_the_structures_mesh": -1.15, "parting_C1–H3_Å": 2.76, "bonded": "C to 1 Al; H to 1 Cu; N to 1 Al"}}, "at_the_top": {"bonds_to_the_slab_Å": {"C1–Al(s)": [2.33], "H3–Al(s)": [1.79], "N5–Al(s)": [2.15]}, "own_bonds_Å": {"C1–N5": 1.49, "N5–C6": 1.49, "N5–C10": 1.49}, "bader_charge_e": -0.66, "bader_charges_e": {"C1": -0.08, "N5": -1.11, "C6": 0.28, "C10": 0.27}, "work_function_eV": {"clean": 4.09, "with_it": 3.35}, "largest_move_of_a_slab_atom_Å": 0.28, "wavenumbers_cm-1": "1292i 88 117 151 193 218 256 270 329 416 442 505 618 757 831 934 978 1060 1072 1088 1165 1208 1227 1338 1378 1396 1410 1422 1429 1438 1448 2890 2913 2919 2964 2983 2998 3017 3022", "structure_Å": "C1 0.00 0.00 2.06; H2 -1.10 0.05 1.97; H3 1.20 0.64 1.25; H4 0.29 0.50 3.00; N5 0.39 -1.44 2.11; C6 1.76 -1.57 2.66; H7 1.77 -1.26 3.71; H8 2.44 -0.93 2.09; H9 2.09 -2.62 2.57; C10 -0.54 -2.18 3.02; H11 -0.23 -3.23 3.07; H12 -1.56 -2.12 2.62; H13 -0.51 -1.73 4.03; Al(s) -0.03 1.11 0.02; Al(s) 0.20 -2.40 0.20"}}, "notes": ["No barrier was sought between the gas and its adsorbed state."], "run_times": ["a search for a fragment's poses with the learned potential PET-MAD (128 atoms): 937 s on 16 vCPUs (Intel Xeon).", "a search for a step's saddles with the learned potential PET-MAD (128 atoms): 953 s on 16 vCPUs (Intel Xeon).", "rev-vdW-DF2 search for a saddle and its ends in our DFT code, with the learned potential PET-MAD choosing the steps (128 atoms): 1,015 s on 16 vCPUs (AMD EPYC).", "rev-vdW-DF2 relaxation of a slab in our DFT code (115 atoms): 109 s on 16 vCPUs (Intel Xeon).", "rev-vdW-DF2 single point on a slab in our DFT code, with a search for lower electronic states, 3 runs (115 to 128 atoms): 61 to 1,104 s each on 16 vCPUs (Intel Xeon).", "r²SCAN+rVV10 single point on a slab in our DFT code, with a search for lower electronic states, 2 runs (115 to 128 atoms): 171 to 418 s each on 16 vCPUs (AMD EPYC).", "optB88-vdW single point on a slab in our DFT code, with a search for lower electronic states, 2 runs (115 to 128 atoms): 108 to 266 s each on 16 vCPUs (Intel Xeon).", "RPBE single point on a slab in our DFT code, with a search for lower electronic states, 2 runs (115 to 128 atoms): 43 to 50 s each on 16 vCPUs (AMD EPYC).", "searches for saddles and their ends with a learned potential, and not DFT (128 atoms): 19 s on one shared H100.", "rev-vdW-DF2 force constants of an adsorbate by finite differences in our DFT code, 3 runs (128 atoms): 492 to 1,765 s each on 16 vCPUs (AMD EPYC, Intel Xeon)."]}